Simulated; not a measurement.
{"formula": "CaRhPt", "space_group": "Imma", "property": "optical response and colour of a metal", "method": {"name": "r²SCAN", "program": "dft", "known_error": "In our tests on 21 metals, its reflectance near 633 nm missed the measured one by 4 percentage points in the median, but by 19 to 28 in copper, TiN and AuAl₂, and in an earlier test by 38 in VN."}, "notes": ["The spectrum is that of independent particles, without local fields or spin–orbit coupling. The free electrons' damping isn't calculated, but taken as 0.1 eV. The transitions between bands are smeared by 0.1 eV, and their lifetimes, which would smooth peaks and dips, are left out.", "A reflectance is a flat surface's at normal incidence, and the colour is that of its mirror reflection in daylight. They and ε are means over polarisations. The film is free-standing and has that mean ε, and the sunlight is AM1.5G. The sphere is far smaller than the wavelength, and a value for a range is a mean over photon energy.", "The lowest plasmon is taken as the first energy at which ε₁ rises through zero with an ε₂ under 2, or under 5 if that zero is sharp. The strongest peak of energy loss can lie far higher. Over 8 eV ε₁ often grazes zero, so the plasmon can be many eV wide, and another zero could have counted. Its energy hasn't been tested against measurement."], "values": {"unscreened_plasma_energy_of_free_electrons_eV": 4.62, "least_unscreened_plasma_energy_over_polarisations_eV": 4.48, "polarisation_of_plasmon_and_onset": "none, as they are those of the mean ε", "lowest_plasmon_eV": 9.33, "interband_onset_eV": null, "reflectance_percent": {"450 nm": 61, "550 nm": 65, "633 nm": 68, "650 nm": 69}, "permittivity_at_633_nm": {"ε1": -13, "ε2": 20}, "interband_ε2": {"0.5 eV": 48, "0.75 eV": 63, "1 eV": 51, "1.25 eV": 44, "1.5 eV": 37, "2 eV": 19, "3 eV": 9.1, "5 eV": 5.3}, "plasmonic_quality_−ε1/ε2_at_633_nm": 0.64, "colour_CIELAB": {"L*": 84, "a*": 2, "b*": 4, "C*": 4}, "sunlight_absorbed_by_an_opaque_piece_percent": 33, "daylight_through_a_10_nm_film_percent": 24, "width_of_hyperbolic_range_eV": 0.0, "absorption_of_a_small_sphere_in_water_um2_per_um3": {"400 to 700 nm": 18, "700 to 1350 nm": 3.4}, "mean_interband_ε2_from_800_to_2500_nm": 50}, "structure": {"cell": {"a": 5.317, "b": 5.362, "c": 7.598}, "sites": [["Ca", "4e", 0, 0.25, 0.6238], ["Rh", "4c", 0.25, 0.25, 0.25], ["Pt", "4a", 0, 0, 0]], "relaxed_in": "r²SCAN", "starting_structure": "a calculated one from the Alexandria database"}, "ground_state": {"method": "r²SCAN", "program": "dft", "energy_above_hull_meV_per_atom": 0, "magnetic_order": "none"}, "notes_on_the_results": {"notes": ["The free electrons' plasma energy is 4.62 eV (4.8 along a, 4.5 along b and 4.6 along c). The mean ε₁ first rises through zero at 6.22 eV, but with an ε₂ of 3.4 that is too damped to count as a plasmon. With such a loss a zero counts only if its width is under a fifth of its energy, and this one's width is 1.64 eV. The lowest zero that is sharp, or has little loss, is the plasmon at 9.33 eV.", "Up to 8 eV, the mean ε₂ of the transitions between bands has local peaks of 65 at 0.7 eV and 4.6 at 6.7 eV. It is already over 1 at 0.3 eV, the lowest energy that is looked at, so no onset is given. A clear window, in which it stays under 1 just above the plasmon, is looked for only where the plasmon lies under 5 eV.", "At 633 nm, depending on the polarisation, it reflects 72% along a, 63% along b and 71% along c, a contrast of 9 points.", "The absorption of a small sphere of it in water has no strong, clear peak between 0.5 and 5 eV, but rises to 90 μm² per μm³ by 5 eV. The sphere's plasmon needs ε₁ near −3.5 and a small ε₂.", "From 5.90 eV to 6.73 eV, ε₁ is negative for one polarisation and positive for another, and that is the widest of several such stretches. But to count as hyperbolic it has to be larger in size than ε₂ in both, and no such range is 0.05 eV wide. Within that stretch it comes nearest at 6.17 eV, where ε is 1.2 + 3.5i along a, −1.1 + 3.1i along b and −0.91 + 3.4i along c."]}, "run_times": {"this_property": ["r²SCAN single point with independent-particle optics (6 atoms, 8×8×8 k-mesh, 63 empty bands, k·p interpolation between the k-points): 9.3 min on 4 vCPUs (AMD EPYC)."]}}